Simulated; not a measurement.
{"step": "CH2CHCCH2* → CH2CHCCH* + H*", "face": "Ir(211)", "about": "Part of a network of reactions for the thermal atomic layer deposition of Ir on itself. The slab was cut from the crystal at rev-vdW-DF2's lattice (a = 3.859 Å), and is 8.5 Å thick, with its lowest 50% of atoms held. It has (111) terraces three atoms wide, between (100) steps. In rev-vdW-DF2's tests of this slab with Cl, CO and an adatom, a finer k-mesh than the energies' moved an energy of adsorption by up to 0.008 eV (0.4%), a wider cell (where the site was the same) by 0.009 eV (0.5%), and more held layers by 0.02 eV (1.2%), where the percentages are of those energies' mean size.", "method": "Plane-wave PAW DFT in our DFT code. rev-vdW-DF2 made the structures and vibrations, from starts that learned potentials proposed, and r²SCAN+rVV10, optB88-vdW and RPBE are single points on those structures. optB88-vdW is close kin to rev-vdW-DF2, so their agreement shows little, and RPBE has no dispersion, so it binds large fragments too weakly. A star marks what is adsorbed. Each fragment is alone in its cell on a clean face, where a film that grows is crowded and rough. Energies are electronic, with no zero-point energy unless they say so. The slab is Ir72, with its lowest 36 atoms held, in a cell of 1.09 nm² by 25 Å, with a dipole correction. Its k-mesh is 2×2 shifted for structures and 3×3 shifted for energies, which are extrapolated from a Gaussian smearing of 0.2 eV. Each energy had a search for lower electronic states. rev-vdW-DF2's also tested for a magnet, and the other methods have spin only where it found one. Wavenumbers are with the slab held still, so by the reduced mass the stretch of a bond to one of its atoms is too low, by up to about half where that atom is much the lighter. Reactants and products are each at their lowest found, and apart, from runs that aren't among those timed here. Atoms count as bonded within 1.22 times the sum of their covalent radii plus 0.1 Å, and hollows of different stacking aren't told apart.", "search": "The learned potential PET-MAD began 18 scans and 40 guesses with the bonds half made, and refined the lowest, which it also tried at 24 other places. Another learned potential climbed from 32 copies of the lowest tops. DFT tried 2 of the lowest paths, and a lower one may exist. Moves between sites and conformers are taken to be faster than the step. One calculator jumped between all these structures, which is the likely cause of any warning on its trajectory's energy.", "known_errors": ["Against 15 barriers of small molecules on Ru, Rh, Ir and NiAl, derived from measurements (three are those of functionals that match molecular beams, one of them RPBE), the mean absolute error was 0.41 eV (46% of the mean size) in rev-vdW-DF2, 0.50 (55%) in r²SCAN+rVV10, 0.35 (39%) in optB88-vdW and 0.16 (18%) in RPBE. On average rev-vdW-DF2 put the 7 from the gas 0.56 eV (77%) too low, the 5 splittings on the surface 0.29 eV (31%) too low and the 3 recombinations 0.28 eV (22%) too high. In rev-vdW-DF2, 29 differences between them of over 0.2 eV (0.87 on average) were 58% off, and 86% had the right sign. So rev-vdW-DF2 missed our pass mark (0.2 eV and 25%, with differences under 50% off and 85% right in sign). RPBE met it. Trends between faces are barely tested. No measured case had a halogen, a precursor or a large ligand, or was on Mo or a silicide.", "A random 162 steps were searched again on PET-MAD alone, about three times as hard and from another seed. In rev-vdW-DF2 its top was over 0.1 eV lower (about 14% of a typical barrier) in 24, and that much higher in 11. Only 10 of the lower ones were converged saddles that lead to the products, and those were at most 0.5 eV lower.", "As a test of the program alone, VASP made r²SCAN+rVV10 single points on the same structures for 1099 steps of smaller fragments without spin. Its barriers differed from our DFT code's by a mean 0.004 eV (0.6% of their mean size), and by at most 0.03."], "outcome": "The top is a saddle that was converged on DFT's forces, with a negative curvature along its mode. DFT relaxations from its two sides gave the structures before and after it. Those could stop at 0.05 eV/Å, so either may be a shelf and no true minimum.", "top_above_the_reactants_eV": {"rev-vdW-DF2": 0.51, "r²SCAN+rVV10": 0.41, "optB88-vdW": 0.68, "RPBE": 0.81, "range": "0.40 eV, 66% of their mean size (0.27 eV without RPBE)"}, "reaction_energy_eV": {"rev-vdW-DF2": -0.49, "r²SCAN+rVV10": -0.66, "optB88-vdW": -0.32, "RPBE": -0.2, "range": "0.46 eV, 110% of their mean size (0.34 eV without RPBE)", "signs": "agree"}, "rates": {"about": "By transition-state theory, at kT/h over the highest in free energy of the top and the two sides, with no tunnelling, diffusion or count of equivalent paths. Where two fragments meet, a constant is per site, and is to be multiplied by both coverages. The adsorbate's atoms vibrate harmonically on a rigid slab, with imaginary modes and those under 50 cm⁻¹ raised to that, which understates the entropy of what is loosely bound.", "°C": [200, 300, 400], "forward": {"rev-vdW-DF2_zero_point_change_to_the_top_eV": -0.17, "rev-vdW-DF2_prefactor_over_the_top_at_300_°C_per_s": "4.0e+12", "log10_rate_constant_per_s": {"rev-vdW-DF2": [8.9, 9.6, 10.1], "r²SCAN+rVV10": [10.0, 10.5, 10.8], "optB88-vdW": [7.1, 8.1, 8.8], "RPBE": [5.7, 7.0, 7.9], "range": [4.3, 3.5, 2.9], "range_without_RPBE": [2.9, 2.4, 2.0]}}, "backward": {"rev-vdW-DF2_zero_point_change_to_the_top_eV": -0.01, "rev-vdW-DF2_prefactor_over_the_top_at_300_°C_per_s": "8.8e+12", "log10_rate_constant_per_s": {"rev-vdW-DF2": [2.4, 4.2, 5.6], "r²SCAN+rVV10": [1.5, 3.6, 5.0], "optB88-vdW": [2.3, 4.2, 5.6], "RPBE": [2.3, 4.2, 5.5], "range": [0.9, 0.6, 0.6], "range_without_RPBE": [0.9, 0.6, 0.6]}}}, "in_rev-vdW-DF2": {"apart": {"CH2CHCCH2*": "C to 1 Ir (×3); C to 2 Ir", "CH2CHCCH*": "C to 2 Ir (×2); C to 1 Ir (×2)", "H*": "H to 2 Ir"}, "along_the_path": {"before": {"eV_against_the_top_on_the_structures_mesh": -0.02, "parting_C1–H2_Å": 1.23, "bonded": "C to 2 Ir (×2); H to 1 Ir; C to 1 Ir (×2)"}, "top": {"eV_against_the_top_on_the_structures_mesh": 0.0, "parting_C1–H2_Å": 1.4, "bonded": "C to 2 Ir (×2); H to 1 Ir; C to 1 Ir (×2)"}, "after": {"eV_against_the_top_on_the_structures_mesh": -0.94, "parting_C1–H2_Å": 2.68, "bonded": "C to 2 Ir (×2); H to 2 Ir; C to 1 Ir (×2)"}}, "at_the_top": {"bonds_to_the_slab_Å": {"C1–Ir(s)": [2.11, 2.24], "H2–Ir(s)": [1.7], "C4–Ir(s)": [2.04, 2.14], "C5–Ir(s)": [2.17], "C7–Ir(s)": [2.17]}, "own_bonds_Å": {"C1–H2": 1.4, "C1–H3": 1.1, "C1–C4": 1.49, "C4–C5": 1.44, "C5–H6": 1.1, "C5–C7": 1.49, "C7–H8": 1.1, "C7–H9": 1.1}, "bader_charge_e": -0.39, "bader_charges_e": {"C1": -0.2, "H2": -0.0, "H3": 0.08, "C4": -0.21, "C5": -0.08, "H6": 0.05, "C7": -0.12, "H8": 0.03, "H9": 0.05}, "work_function_eV": {"clean": 5.53, "with_it": 4.91}, "d_band_centre_of_the_bonded_atoms_when_clean_eV": -2.03, "largest_move_of_a_slab_atom_Å": 0.14, "wavenumbers_cm-1": "575i 170 220 334 374 407 459 486 500 610 648 663 820 921 985 997 1034 1100 1136 1202 1343 1367 1811 2931 2942 2993 3010", "structure_Å": "C1 0.00 0.00 0.73; H2 -0.20 -1.18 1.46; H3 0.76 0.30 1.47; C4 -1.22 0.84 0.64; C5 -2.26 0.97 1.63; H6 -2.12 0.40 2.56; C7 -3.38 1.95 1.61; H8 -3.98 1.89 2.53; H9 -3.06 2.98 1.40; Ir(s) 0.80 -0.16 -1.22; Ir(s) -0.67 -2.04 0.07; Ir(s) -1.29 1.59 -1.26; Ir(s) -2.87 -0.37 0.03; Ir(s) -4.81 1.48 0.05"}}, "run_times": ["a search for a fragment's poses with the learned potential PET-MAD (81 atoms): 397 s on 16 vCPUs (AMD EPYC).", "a search for a step's saddles with the learned potential PET-MAD (81 atoms): 652 s on 16 vCPUs (AMD EPYC).", "rev-vdW-DF2 search for a saddle and its ends in our DFT code, with the learned potential PET-MAD choosing the steps (81 atoms): 803 s on 16 vCPUs (AMD EPYC).", "rev-vdW-DF2 relaxation of a slab in our DFT code (72 atoms): 37 s on 16 vCPUs (AMD EPYC).", "rev-vdW-DF2 single point on a slab in our DFT code, with a search for lower electronic states, 3 runs (72 to 81 atoms): 23 to 507 s each on 16 vCPUs (AMD EPYC).", "r²SCAN+rVV10 single point on a slab in our DFT code, with a search for lower electronic states, 2 runs (72 to 81 atoms): 120 to 179 s each on 16 vCPUs (AMD EPYC).", "optB88-vdW single point on a slab in our DFT code, with a search for lower electronic states, 2 runs (72 to 81 atoms): 48 to 80 s each on 16 vCPUs (AMD EPYC, Intel Xeon).", "RPBE single point on a slab in our DFT code, with a search for lower electronic states, 2 runs (72 to 81 atoms): 37 to 134 s each on 16 vCPUs (AMD EPYC, Intel Xeon).", "searches for saddles and their ends with a learned potential, and not DFT (81 atoms): 22 s on one shared H100.", "rev-vdW-DF2 force constants of an adsorbate by finite differences in our DFT code, 2 runs (81 atoms): 516 to 990 s each on 16 vCPUs (AMD EPYC, Intel Xeon)."]}